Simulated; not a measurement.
{"formula": "Sc2CF2", "space_group": "P-3m1", "property": "point defect", "of": {"defect": "Fe on Sc's site"}, "method": {"name": "DD-RSH-CAM supercell at one k-point, with the atoms held where r²SCAN+rVV10 left them after a search in PBEsol, and corrected for its size", "program": "VASP 6.6.1, with our DFT code for the band gap and the permittivities, and pydefect 0.10.1 for the correction", "known_error": "Only four levels of V to Ni in semiconductors were checked, which were 0.5 eV from measured ones on average and up to 1.2."}, "notes": ["Charges from +3 to −3 were calculated, in a supercell of 90 atoms whose images lie 9.9 Å apart. There, at one mean-value k-point, away from Γ, VASP relaxed 34 defect structures with PBEsol, and then, with r²SCAN+rVV10, the best at each charge that the defect held. A relaxation stops, often at its first step in the second functional, once it is predicted to gain under 4 meV more in the first or 8 meV in the second, and that gain is counted. One that runs out of steps may have up to 50 meV left. The size correction (after Kumagai and Oba) uses a static permittivity of 10 to 31 by axis.", "The remaining notes are on the crystal's structure and ground state.", "The gap in r²SCAN+rVV10 is typically 20 to 30% too narrow, by our tests."], "caution": "Some of these results are doubtful; see the notes after them.", "structure": {"cell": {"a": 3.302, "c": 6.435}, "sites": [["Sc", "2d", "1/3", "2/3", 0.1954], ["C", "1a", 0, 0, 0], ["F", "2d", "1/3", "2/3", 0.6367]], "relaxed_in": "r²SCAN+rVV10", "starting_structure": "a calculated one from the Open Quantum Materials Database"}, "values": {"stable_charges": null, "transition_levels": null}, "ground_state": {"method": "r²SCAN+rVV10", "program": "our DFT code", "energy_above_hull_meV_per_atom": 0, "magnetic_order": "none"}, "notes_on_the_results": {"notes": ["VASP then ran DD-RSH-CAM on nine of the defect's structures and on the perfect cell, with the atoms held. Those are the states that were stable in r²SCAN or might become so, with any other spin that lay lowest in PBEsol but that neither of the two could hold, and the hybrid hasn't tested any other charge. The valence-band top is the perfect cell's highest level, moved by r²SCAN's step from its k-point to the true top, and the gap of 2.2 eV is DD-RSH-CAM's by our DFT code. DD-RSH-CAM's share of exact exchange falls from 100% at short range to 15% at long range, which is the inverse of the crystal's electronic permittivity, and is half way between at 0.3 Å.", "Its levels in DD-RSH-CAM aren't settled, since not every run finished soundly.", "Counting from the valence-band top, the study from r²SCAN+rVV10's energies, in HSE06's gap of 1.9 eV, has (+2/+1) at 0.33 eV; (+1/0) at 0.52 eV; (0/−1) at 1.12 eV. That puts (+2/+1) 1.52 eV, (+1/0) 1.33 eV and (0/−1) 0.73 eV below HSE06's conduction-band bottom.", "These further numbers aren't settled. States at a charge of +2 and −3 aren't counted, since a carrier is held only weakly or loosely, and a distortion that wasn't calculated might trap it. If they are counted, then by DD-RSH-CAM's own states, at +3, +2, +1, 0, −1, −2 and −3, (+3/0) lies 0.31 eV above the valence-band top, (0/−1) lies 0.68 eV below the conduction-band bottom, the uncounted state at a charge of −3 misses being stable by 0.00 eV and the uncounted state at a charge of +2 misses being stable by 0.75 eV. The energy of so spread an electron depends on the cell. At its one k-point, the perfect crystal's lowest empty level lies 0.40 eV above the conduction-band bottom, and the electron gains up to 0.27 eV by exchange with itself."]}, "run_times": {"this_property": ["Our DFT code, r²SCAN DFPT permittivity and Born charges with their ground state (5 atoms, 288 k-points, further k-points of its own for the field's response): 26 s on 4 vCPUs (AMD EPYC).", "Our DFT code, RPA@r²SCAN dielectric matrix at one q-point with its ground state (5 atoms, 9 k-points, 545 empty bands, 150 eV screening cutoff): 4 s on 4 vCPUs (AMD EPYC).", "Our DFT code, DD-RSH-CAM single point (5 atoms, 288 k-points): 28 s on 16 vCPUs (Intel Xeon).", "Our DFT code, DD-RSH-CAM's screened stand-in single point with band energies (5 atoms, 288 k-points, bands at 1 k-point): 14 s on 16 vCPUs (AMD EPYC).", "Our DFT code, r²SCAN single point, 2 runs (5 atoms): 3 s (726 k-points) and 4 s (196 k-points) on 4 vCPUs (AMD EPYC).", "Our DFT code, r²SCAN single point with band energies, 2 runs (5 atoms, 196 k-points): 3 s (bands at 132 k-points) and 4 s (bands at 22 k-points) on 4 vCPUs (AMD EPYC).", "Our DFT code, HSE06 single point with band energies (5 atoms, 288 k-points, bands at 1 k-point): 20 s on 16 vCPUs (Intel Xeon).", "Our DFT code, r²SCAN single point with band energies (5 atoms, 375 k-points, bands at 4 k-points): 6 s on 4 vCPUs (Intel Xeon).", "Our DFT code, r²SCAN DFPT Γ-point phonons, permittivity and Born charges with their ground state (5 atoms, 288 k-points, further k-points of its own for the field's response): 47 s on 4 vCPUs (Intel Xeon).", "pydefect, finite-size charge corrections, 47 runs: 2 to 4 s each on 4 vCPUs, summing to 1.8 min.", "Its runs, timed or not, include those on the perfect crystal, and the semilocal search for the defect's structures."]}}